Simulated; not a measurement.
{"formula": "CaLa2Pd9", "space_group": "P4/mmm", "property": "plasma frequency and Fermi velocity", "method": {"name": "r²SCAN", "program": "The DFT code and BoltzTraP2 26.3.1", "known_error": "In our tests on 28 metals, its plasma frequencies missed the measured ones by 13% in the median and were mostly too high, most of all in the magnets Fe and FeSn, at 1.7 and 2.6 times the measured."}, "notes": ["BoltzTraP2 interpolated the bands from 105 irreducible k-points. The sums over the Fermi surface are at 300 K, without spin–orbit coupling. The plasma frequency is Drude's, unscreened. All electrons are taken to have one mean free path λ, which isn't calculated. Correlations that make electrons heavier are left out."], "values": {"plasma_frequency_eV": 3.91, "rms_fermi_velocity_1e5_m_per_s": 5.76, "resistivity_times_mean_free_path_1e-16_ohm_m2": 19.5, "lowest_plasma_frequency_eV": 3.73, "highest_plasma_frequency_eV": 4.0, "resistivity_times_mean_free_path_along_best_axis_1e-16_ohm_m2": 18.5, "resistivity_times_mean_free_path_along_worst_axis_1e-16_ohm_m2": 21.6}, "structure": {"cell": {"a": 4.18, "c": 12.423}, "sites": [["Ca", "1a", 0, 0, 0], ["La", "2g", 0, 0, 0.3277], ["Pd", "1c", 0.5, 0.5, 0], ["Pd", "2e", 0, 0.5, 0.5], ["Pd", "2h", 0.5, 0.5, 0.3325], ["Pd", "4i", 0, 0.5, 0.1628]], "relaxed_in": "r²SCAN", "starting_structure": "a calculated one from the Alexandria database"}, "ground_state": {"method": "r²SCAN", "program": "dft", "energy_above_hull_meV_per_atom": 22, "magnetic_order": "none"}, "notes_on_the_results": {"notes": ["The plasma frequency is 4.00 eV in the ab plane and 3.73 along c, with a root mean square of 3.91. On their own k-mesh, these sums have 0.32 states per eV and atom at the Fermi level.", "The resistivity times λ is 18.5 × 10⁻¹⁶ Ω m² in the ab plane and 21.6 along c, with a harmonic mean of 19.5."]}, "run_times": {"this_property": ["r²SCAN single point with band energies (12 atoms, 196 k-points, bands at 45 k-points): 17 s on 4 vCPUs (Intel Xeon).", "r²SCAN single point with band energies, 2 runs (12 atoms, 196 k-points): 12 s (bands at 105 k-points) and 27 s (bands at 320 k-points) on 16 vCPUs (AMD EPYC).", "BoltzTraP2, band interpolation and Boltzmann transport, 2 runs (12 atoms, 8 bands): 8 s (45 irreducible k-points) and 8 s (105 irreducible k-points) on 4 vCPUs (AMD EPYC).", "Together these used 13 vCPU-minutes."]}}